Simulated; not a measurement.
{"formula": "GdCuSnTe3", "space_group": "Cmcm", "property": "orbital make-up of the electronic states", "method": {"name": "r²SCAN+rVV10, with Löwdin's projections of the states", "program": "our DFT code", "known_error": "In our tests on 61 crystals, our DFT code and VASP agreed within 0.05 eV on a centre and 1 point on a share nine times in ten, but another choice of orbitals often changes a share by 10 to 60% of itself, and typically moves a centre by 0.1 eV, or by 0.3 for an early metal's d and 0.7 for a metal's p."}, "notes": ["Our DFT code projects the states on free atoms' orbitals, made orthogonal by Löwdin's method, and our own script averages over energy, so counts and shares are approximate.", "A shell's centre is the mean energy of the middle 80% of its filled states, over all its element's atoms, and its marks are the means around their 10% and 90% points. Its count includes its share of the bonds, so a formally empty shell has one too.", "r²SCAN puts Gd's filled 4f states about 3 eV too high, and its empty ones too low.", "Energies are from the valence-band top, and states are counted down to −12 eV, or −17 for Gd 5d, Sn 5s, Sn 5p, Te 5s and Te 5p. A shell may have gaps between its marks, so its centre is a mean and needn't be a level. Weight in a distant band can pull a mark far out, and the centre too.", "The shares of the highest filled and the lowest empty state are means over any states that are degenerate with them. Those within 0.3 eV can differ, since a flatter band nearby can outweigh that state.", "The rest of the states lies in shells that aren't named, such as most elements' outer s, or in no orbital, as between the atoms. Most metals' empty p shells aren't projected on, so their neighbours' counts and shares take in part of that weight.", "The d shell of Gd is wide enough to take in part of the neighbours' states, so its weight in the filled states can be too high.", "These states are calculated without spin–orbit coupling, which would split Gd 4f, Sn 5p and Te 5p.", "The remaining notes are on the crystal's structure and ground state.", "Without spin–orbit coupling, a narrow gap in r²SCAN+rVV10 of a compound of Sb, Te, Hg or Tl can be too wide as well as too narrow.", "With spin–orbit coupling a gap in r²SCAN+rVV10 is usually too narrow, so it needn't be nearer the real one than the gap without.", "r²SCAN+rVV10 can choose the wrong magnetic order, or give one to a crystal that really has none."], "caution": "The crystal's structure or ground state is in some doubt; see the notes after the results.", "structure": {"cell": {"a": 4.241, "b": 14.361, "c": 11.219}, "sites": [["Gd", "4a", 0, 0, 0], ["Cu", "4c", 0, 0.4724, 0.25], ["Sn", "4c", 0, 0.7658, 0.25], ["Te", "4c", 0, 0.0855, 0.25], ["Te", "8f", 0, 0.3541, 0.0706]], "relaxed_in": "r²SCAN+rVV10", "starting_structure": "a calculated one from the Open Quantum Materials Database"}, "values": {"filled_shells": {"Gd 5d": {"electrons_per_atom": 2.1, "centre_eV": null, "lower_mark_eV": null, "upper_mark_eV": -0.9}, "Gd 4f": {"electrons_per_atom": 7.1, "centre_eV": -5.46, "lower_mark_eV": -5.5, "upper_mark_eV": -5.4}, "Cu 3d": {"electrons_per_atom": 9.8, "centre_eV": -2.3, "lower_mark_eV": -3.3, "upper_mark_eV": -1.1}, "Sn 5s": {"electrons_per_atom": 1.9, "centre_eV": -6.29, "lower_mark_eV": -8.7, "upper_mark_eV": -1.5}, "Sn 5p": {"electrons_per_atom": 1.7, "centre_eV": null, "lower_mark_eV": null, "upper_mark_eV": -1.5}, "Te 5s": {"electrons_per_atom": 1.8, "centre_eV": -11.18, "lower_mark_eV": -11.8, "upper_mark_eV": -8.2}, "Te 5p": {"electrons_per_atom": 4.5, "centre_eV": -2.64, "lower_mark_eV": -4.8, "upper_mark_eV": -0.8}}, "shares_within_0.3_eV_of_the_valence_band_top_percent": {"Te 5p": 63, "Cu 3d": 19, "Gd 5d": 6, "Sn 5s": 5, "Gd 4f": 2, "Sn 5p": 2, "Te 5s": 1, "the rest": 3}, "shares_within_0.3_eV_of_the_conduction_band_bottom_percent": {"Sn 5p": 46, "Gd 5d": 24, "Te 5p": 13, "Gd 4f": 3, "Cu 3d": 2, "Te 5s": 1, "Sn 5s": 1, "the rest": 11}, "shares_of_the_highest_filled_state_percent": {"Te 5p": 59, "Cu 3d": 16, "Gd 5d": 9, "Sn 5s": 8, "Gd 4f": 3, "Sn 5p": 1, "the rest": 3}, "shares_of_the_lowest_empty_state_percent": {"Sn 5p": 50, "Gd 5d": 22, "Te 5p": 11, "Cu 3d": 3, "the rest": 14}}, "ground_state": {"method": "r²SCAN+rVV10", "program": "our DFT code", "energy_above_hull_meV_per_atom": 47, "magnetic_order": "antiferromagnetic", "kind_of_order_is_decided_in_this_method": false}, "notes_on_the_results": {"notes": ["Part of Gd 5d lies far down, among the s bands, which pull its lower mark down to −9.8 eV, and can pull its centre too, which comes out at −3.11 eV, so neither is given as a value.", "Part of Sn 5p lies far down, among the s bands, which pull its lower mark down to −10.5 eV, and can pull its centre too, which comes out at −4.02 eV, so neither is given as a value.", "The remaining notes are on the crystal's structure and ground state.", "The magnetic order is undecided, since the lowest states are too close to rank with confidence.", "The gap depends on the order: in r²SCAN+rVV10 and on the same k-points, another state, with a net moment of 7.0 μB per formula unit, has a gap that is 0.17 eV narrower."]}, "run_times": {"this_property": ["Our DFT code, r²SCAN+rVV10 single point with density of states (12 atoms, 147 k-points, 980-point k-mesh for the density of states, spin-polarised): 99 s on 16 vCPUs (AMD EPYC)."]}}